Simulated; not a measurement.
{"formula": "BeTe", "space_group": "P-3m1", "property": "effective masses", "method": {"name": "r²SCAN+rVV10 without spin–orbit coupling or phonons, as the bare bands' conductivity masses, averaged over each edge's carriers at 300 K", "program": "The DFT code and BoltzTraP2 26.3.1", "known_error": "In our tests against HSE06 with spin–orbit coupling, r²SCAN's mean masses were 8% off for the electrons of 12 semiconductors and 13% off for the holes of nine, which were mostly too light."}, "notes": ["A carrier's mass is the harmonic mean over directions.", "The distance to the next band is the least at one k-point, among the states within 0.1 eV of the edge.", "Spin–orbit coupling on its heavy atoms can change the masses markedly.", "Spin–orbit coupling splits a degenerate valence top, and can make the holes' density-of-states mass lighter.", "The remaining notes are on the crystal's structure and ground state.", "The gap in r²SCAN+rVV10 is typically 20 to 30% too narrow, by our tests.", "With spin–orbit coupling a gap in r²SCAN+rVV10 is usually too narrow, so it needn't be nearer the real one than the gap without."], "values": {"electron_mass_mₑ": 0.37, "electron_masses_by_direction_mₑ": {"in the ab plane": 0.25, "along c": 7.7}, "electron_density_of_states_mass_mₑ": 2.0, "effective_density_of_conduction_states_at_300_K_per_cm3": 7.3e+19, "conduction_bottom_at": "M", "distance_to_the_next_conduction_band_eV": 0.69, "hole_mass_mₑ": 0.66, "hole_masses_by_direction_mₑ": {"in the ab plane": 0.48, "along c": 2.6}, "hole_density_of_states_mass_mₑ": 1.3, "effective_density_of_valence_states_at_300_K_per_cm3": 3.7e+19, "valence_top_at": "Γ", "distance_to_the_next_valence_band_eV": 0.0}, "structure": {"cell": {"a": 3.949, "c": 6.984}, "sites": [["Be", "2d", "1/3", "2/3", 0.1154], ["Te", "2d", "1/3", "2/3", 0.7552]], "relaxed_in": "r²SCAN+rVV10", "starting_structure": "a calculated one from the Alexandria database"}, "ground_state": {"method": "r²SCAN+rVV10", "program": "dft", "energy_above_hull_meV_per_atom": 108, "magnetic_order": "none"}, "notes_on_the_results": {"notes": ["Two bands meet at the valence top, to within 5 meV.", "The remaining notes are on the crystal's structure and ground state.", "The crystal lies 108 meV per atom above another structure of this formula, one from the Materials Project in space group F-43m."]}, "run_times": {"this_property": ["r²SCAN+rVV10 single point with band energies, 5 runs (4 atoms, 144 k-points): from 6 s (bands at 76 k-points) to 8 s (bands at 320 k-points) on 4 vCPUs (AMD EPYC), summing to 36 s.", "BoltzTraP2, band interpolation and Boltzmann transport (4 atoms, 3 bands, 534 irreducible k-points): 8 s on 4 vCPUs (AMD EPYC).", "Together these used 2.9 vCPU-minutes."]}}